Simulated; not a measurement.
{"formula": "CaAu2GaAl", "space_group": "P4/nmm", "property": "optical response and colour of a metal", "method": {"name": "r²SCAN", "program": "dft", "known_error": "In our tests on 21 metals, its reflectance near 633 nm missed the measured one by 4 percentage points in the median, but by 19 to 28 in copper, TiN and AuAl₂, and in an earlier test by 38 in VN."}, "notes": ["The spectrum is that of independent particles, without local fields or spin–orbit coupling. The free electrons' damping isn't calculated, but taken as 0.1 eV. The transitions between bands are smeared by 0.1 eV, and their lifetimes, which would smooth peaks and dips, are left out.", "A reflectance is a flat surface's at normal incidence, and the colour is that of its mirror reflection in daylight. They and ε are means over polarisations. The film is free-standing and has that mean ε, and the sunlight is AM1.5G. The sphere is far smaller than the wavelength, and a value for a range is a mean over photon energy.", "r²SCAN puts the filled d bands of Au too high, so any transitions from them begin too low, in a true metal by some tenths of an eV.", "The lowest plasmon is taken as the first energy at which ε₁ rises through zero with an ε₂ under 2, or under 5 if that zero is sharp. The strongest peak of energy loss can lie far higher. Over 8 eV ε₁ often grazes zero, so the plasmon can be many eV wide, and another zero could have counted. Its energy hasn't been tested against measurement."], "caution": "The crystal's structure or ground state is in some doubt; see the notes after the results.", "structure": {"origin_choice": 2, "cell": {"a": 4.385, "c": 10.511}, "sites": [["Ca", "2c", 0.25, 0.25, 0.2539], ["Au", "2a", 0.75, 0.25, 0], ["Au", "2c", 0.25, 0.25, 0.6373], ["Ga", "2b", 0.75, 0.25, 0.5], ["Al", "2c", 0.25, 0.25, 0.8736]], "relaxed_in": "r²SCAN", "starting_structure": "a calculated one from the Open Quantum Materials Database"}, "values": {"unscreened_plasma_energy_of_free_electrons_eV": 5.42, "least_unscreened_plasma_energy_over_polarisations_eV": 2.98, "polarisation_of_plasmon_and_onset": "across c", "lowest_plasmon_eV": 11.24, "interband_onset_eV": null, "reflectance_percent": {"450 nm": 69, "550 nm": 74, "633 nm": 77, "650 nm": 76}, "permittivity_at_633_nm": {"ε1": -19, "ε2": 16}, "interband_ε2": {"0.5 eV": 90, "0.75 eV": 70, "1 eV": 48, "1.25 eV": 30, "1.5 eV": 22, "2 eV": 14, "3 eV": 4.5, "5 eV": 5.4}, "plasmonic_quality_−ε1/ε2_at_633_nm": 1.2, "colour_CIELAB": {"L*": 89, "a*": 0, "b*": 4, "C*": 4}, "sunlight_absorbed_by_an_opaque_piece_percent": 26, "daylight_through_a_10_nm_film_percent": 29, "width_of_hyperbolic_range_eV": 0.0, "absorption_of_a_small_sphere_in_water_um2_per_um3": {"400 to 700 nm": 23, "700 to 1350 nm": 3.5}, "mean_interband_ε2_from_800_to_2500_nm": 51}, "ground_state": {"method": "r²SCAN", "program": "dft", "energy_above_hull_meV_per_atom": 14, "magnetic_order": "none"}, "notes_on_the_results": {"notes": ["The free electrons' plasma energy is 5.42 eV (6.3 across c and 3.0 along c). The plasmon is given for light polarised across c, where the crystal conducts best. That polarisation's ε₁ first rises through zero at 8.40 eV, but with an ε₂ of 2.0 that is too damped to count as a plasmon. With such a loss a zero counts only if its width is under a fifth of its energy, and this one's width is 2.79 eV. The lowest zero that is sharp, or has little loss, is the plasmon at 11.24 eV. By axis, the lowest plasmons are: none under 8 eV across c and 3.30 eV (a zero at 0.27 eV is too damped) along c.", "Up to 8 eV, the mean ε₂ of the transitions between bands has a local peak of 6.0 at 3.8 eV. For light polarised across c, the ε₂ of the transitions between bands is already over 1 at 0.3 eV, the lowest energy that is looked at, so no onset is given. A clear window, in which it stays under 1 just above the plasmon, is looked for only where the plasmon lies under 5 eV.", "The absorption of a small sphere of it in water has no strong, clear peak between 0.5 and 5 eV, but rises to 78 μm² per μm³ by 5 eV. The sphere's plasmon needs ε₁ near −3.5 and a small ε₂.", "From 3.31 eV to 3.79 eV, ε₁ is negative for one polarisation and positive for another, and that is the widest of several such stretches. But to count as hyperbolic it has to be larger in size than ε₂ in both, and no such range is 0.05 eV wide. Within that stretch it comes nearest at 3.48 eV, where ε is −3.1 + 4.4i across c and 2.4 + 5.2i along c.", "The remaining notes are on the crystal's structure and ground state.", "Another structure of this formula, one from OQMD in space group P4/nmm too but with its atoms arranged differently, lies 13 meV per atom below the crystal."]}, "run_times": {"this_property": ["r²SCAN single point with independent-particle optics (10 atoms, 294 k-points, 147-point k-mesh for the optics, 137 bands, k·p interpolation between the k-points): 64 s on 4 vCPUs (AMD EPYC)."]}}